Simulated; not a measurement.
{"formula": "CrRhAs2", "space_group": "Pmc2_1", "property": "magnetocrystalline anisotropy and orbital moments", "method": {"name": "r²SCAN with spin–orbit coupling, in the projected form, by second variation, summed by tetrahedra, without the spins' canting", "program": "dft", "known_error": "On 20 ferromagnetic metals in our tests, given their measured structures and orders, it had the measured easy direction for 16 and the anisotropy constant within a factor of two for 10, but another order can reverse its sign. r²SCAN has no unique form for spins that can tilt. On 60 random magnets with small cells, in the DFT code but with smearing, older PAW data and coarser k-meshes, the spin–orbit part in its multicollinear form, which we trust less, differed from the projected form's by a median of 21%, and had the other sign for 6."}, "notes": ["The anisotropy is for 0 K, and includes the dipolar energy. We haven't tested the orbital moments against measurements.", "An element's sites are numbered as they come in the structure.", "The remaining notes are on the crystal's structure and ground state.", "r²SCAN puts the magnetic metals Cr, Fe and Co too low in energy beside many of their compounds, so one that has been made can seem unstable, most of all where that element is among its competing phases.", "r²SCAN can give a metal moments that are too large, or that the real one lacks, and can choose the wrong order."], "caution": "Some of these results are doubtful; see the notes after them.", "values": {"anisotropy_constant_MJ_per_m3": 0.034, "anisotropy_energy_meV_per_magnetic_atom": 0.013, "easy_axis": "a", "hard_axis": "c", "direction_is_clear_of_the_k_point_error": false, "spin_magnetisation_T": 0.45, "orbital_moments_μB": {"spins along a": {"Cr": 0.004, "Rh": 0.004, "As2": 0.003}, "spins along b": {"Cr": 0.003, "Rh": 0.002, "As2": 0.001}}}, "structure": {"cell": {"a": 3.617, "b": 6.107, "c": 5.672}, "sites": [["Cr", "2a", 0, 0.0495, 0], ["Rh", "2b", 0.5, 0.4516, 0.0098], ["As", "2a", 0, 0.3356, 0.3019], ["As", "2b", 0.5, 0.163, 0.7054]], "relaxed_in": "r²SCAN", "starting_structure": "a calculated one from the Open Quantum Materials Database"}, "ground_state": {"method": "r²SCAN", "program": "dft", "energy_above_hull_meV_per_atom": 49, "magnetic_order": "ferromagnetic"}, "notes_on_the_results": {"notes": ["Spin–orbit coupling is added to the collinear state by second variation. In r²SCAN the spin moments within atomic spheres are Cr 2.62, Rh −0.10, As1 −0.10, As2 −0.14 μB.", "The easiest direction comes out as a. Spins along b cost 0.0132 meV per magnetic atom more, and along c, the hardest, 0.0705. The barrier between the first two is K = 0.0338 MJ/m³, to within about 0.0374 from the k-points and how they are summed. K is too near its error, so which direction is easier isn't settled.", "In meV per magnetic atom, the energy along b less that along a is made of −0.0168 from spin–orbit coupling in second variation with smearing, −0.0005 from removing the smearing and +0.0306 from the dipolar fields between the atoms (without a sample's shape). Half the change in each element's spin–orbit energy is Cr +0.0301, Rh −0.0223, As −0.0266. That splits what two elements cause together equally between them, and would add up to the first part if second order were exact.", "Orbital moments are means over a site's atoms, projected on orthogonalised (Löwdin) atomic orbitals, in second variation, and positive where parallel to the atom's spin.", "The anisotropy field 2|K|/M would be 0.187 T and the hardness 0.45, but no field, magnetic hardness or energy product is given as a value, since K's sign isn't settled.", "The dipolar part is summed over the spin density of the run without spin–orbit coupling. It leaves out each atom's field on itself, taking an atom to be all the points that lie nearest to it. With touching spheres as the atoms, it would be +0.0301 meV per magnetic atom, in place of +0.0306.", "In its projected form, r²SCAN sees the spin density only along the direction that is being tested, so a tilt of the spins away from that direction has no exchange field. Symmetry lets the spins cant when they lie along some of these directions. The projected form leaves out the energy of that canting, which can exceed the whole anisotropy, and reverse its sign.", "The finest k-mesh has 10,206 points. The directions' energies are summed on it by tetrahedra, which have no smearing but converge more slowly with the k-mesh. The density, the spin and orbital moments and the elements' shares have a Gaussian smearing of 0.1 eV. The PAW data and the cutoff, of 528 eV, are the defaults of the DFT code."]}, "run_times": {"this_property": ["r²SCAN single point (8 atoms, 378 k-points, spin-polarised): 36 s on 4 vCPUs (Intel Xeon).", "NumPy and SciPy, dipolar sum over the spin density: 3 s on 4 vCPUs (Intel Xeon).", "r²SCAN single point with force-theorem magnetic anisotropy, continued from the converged state, 2 runs (8 atoms, 378 k-points, spin-polarised): 5.6 min (3,024-point k-mesh for the non-self-consistent bands) and 13 min (10,206-point k-mesh for the non-self-consistent bands) on 4 vCPUs (Intel Xeon).", "Together these used 76 vCPU-minutes."]}}